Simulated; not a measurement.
{"material": "amorphous SiO₂/largely crystalline HfO₂ with an oxide layer of Ag, at 10.9×10¹⁴ cations/cm²", "family": "thinner and thicker dipole layers between amorphous silica and largely crystalline hafnia", "design": {"dopant": "Ag", "codopant": null, "share": 50, "cations": 12}, "added_cations_1e14_per_cm2": {"Ag": 10.88}, "method": "Learned potentials made this structure. NEP89 quenched the two films, and PET-MAD relaxed them, and then, with every mass set to 25 u, melted the middle of the stack at 5000 K, held it at 3200 K for 4.5 ps, cooled it to 1400 K in 9 ps and then to 100 K, and relaxed it. r²SCAN at 500 eV (PAW, Γ point, dipole correction) then relaxed it for up to 12 steps, towards 0.12 eV/Å. Atoms tagged 0 stayed where the potentials put them, and those tagged 2 moved as one body. The undoped stacks' and crystalline oxides' values were calculated beforehand in the DFT code, with the same PAW files. A threshold shift is the vacuum step of a blank, which is the same stack with a layer of HfO₂, less this stack's. The blank's layer has as many cations as this one. What HSE06 adds to the blank is taken from a blank with eight. No cell was tested for whether bonds still join the silica to the hafnia.", "check_against_measurements": "At this dose the method failed its check. With La, Al and Y, mean shifts from the blank were 0.37 V off, where predicting no shift gives 0.29, though the three came out in the measured order. From the stack with no layer, which wasn't the check's zero, they were 0.20 V off. The measured values were interpolated or scaled from other doses, and the other elements and quantities are unchecked at this one. No measured shift was compared for Ag.", "limits": "There is no silicon channel, gate metal or fixed charge, and the layer was put at the interface by hand. The potentials have no explicit long-range electrostatics. PET-MAD's energies favour large dipoles more than r²SCAN's do, so it probably exaggerates differences between layers. The slab's free faces can set its gap. The melt's height is fixed by an assumed volume for each oxide, which the added thickness mostly repeats.", "note": "This is one small glass. Its step scatters from glass to glass by 0.6 to 1.2 V, depending on the layer, so only the mean of many is a prediction. A state's shares are as the DFT code divides it among the atoms, and another division would give other shares.", "zero_of_the_shifts": "The blank only adds HfO₂ to HfO₂, which should shift nothing, yet its vacuum step lies 0.41 ± 0.05 V from that of the stack with no layer, for an unknown cause. So the zero of these shifts is unsure by about that much, and those from the blank were mostly more negative than the measured ones.", "threshold_shift_of_all_cells_V": {"mean": -1.134, "standard_error": 0.082, "cells": 111, "mean_from_the_stack_with_no_layer": -0.73}, "r2SCAN": {"vacuum_step_hafnia_less_silica_eV": -1.813, "slab_gap_eV": 0.486, "highest_filled_state_shares": {"Si": 0.0, "O": 0.43, "Hf": 0.03, "Ag": 0.54}, "lowest_empty_state_shares": {"Si": 0.01, "O": 0.35, "Hf": 0.02, "Ag": 0.62}, "threshold_shift_V": 1.108, "largest_force_left_eV_per_angstrom": 0.107, "dopants": {"Ag": {"effective_coordination_number": 2.66, "oxygen_bond_angstrom": 2.265, "share_of_its_oxygens_on_Si": 0.2, "share_of_its_oxygens_on_Hf": 0.85}}, "Si_O_Si_bridges": 46, "oxygens_on_one_Si": 4, "O_O_bonds": 0}, "structure_from_the_learned_potentials": {"cell_angstrom": [10.5, 10.5, 29.0], "elements": "Si Si O O Si O Si O O O O O Si O O O Si O O O O Si O O Si O O O O O Si O O O O O O Si O O Si O O O Si O O O O O O Si O Si O O O Si O Si Si O Si Si Si Si Si O Si O Si O O O O Hf O Hf O O Hf O O Hf Hf Hf O Hf Hf O Hf O O O O O O O O Hf Hf O O O Hf Hf O Hf O O O O O Hf O O Hf Hf O O O Hf O O O O O Hf O O O Hf Hf O O O O Hf Hf Hf O O O O O O Ag O Ag Ag O Ag Ag Ag O Ag Ag Ag Ag O Ag Ag", "tags": "111011001010100101001111001110011000111011100111001000000111101000000110222122221111121121111222212122212212221121122211112111211122212211212121111111111111111111", "positions_angstrom": [[9.815, 7.727, 11.262], [10.074, 4.748, 11.158], [9.344, 7.746, 9.738], [8.092, 8.083, 7.518], [0.133, 2.61, 8.857], [7.38, 9.128, 14.201], [3.524, 4.917, 7.544], [3.116, 3.634, 6.6], [1.758, 9.992, 9.908], [4.098, 6.416, 5.052], [4.316, 3.526, 11.12], [0.769, 2.7, 5.623], [0.526, 0.136, 10.715], [2.774, 8.664, 6.022], [2.64, 6.227, 7.185], [7.423, 0.794, 9.469], [5.498, 5.743, 5.684], [0.182, 3.906, 9.872], [1.29, 6.825, 5.096], [4.812, 10.078, 5.616], [4.074, 8.784, 10.412], [4.486, 4.991, 10.41], [8.496, 5.017, 10.991], [3.696, 0.887, 10.59], [6.309, 0.128, 5.81], [5.06, 5.32, 7.191], [5.968, 7.952, 12.181], [4.029, 6.268, 11.325], [3.477, 4.805, 9.143], [6.863, 2.955, 7.254], [2.055, 2.389, 6.579], [5.123, 2.084, 8.952], [10.442, 9.247, 11.417], [10.346, 6.828, 7.437], [1.585, 2.335, 8.137], [8.13, 5.674, 8.532], [0.688, 1.136, 12.036], [7.438, 1.031, 11.049], [6.007, 1.632, 11.544], [6.619, 6.899, 5.628], [9.972, 2.161, 12.644], [10.319, 1.188, 9.647], [8.608, 7.705, 12.349], [3.594, 10.123, 8.051], [2.75, 7.057, 5.791], [7.427, 3.147, 9.531], [6.017, 5.329, 10.046], [7.547, 10.033, 11.709], [6.418, 1.572, 5.051], [9.166, 7.465, 5.196], [0.162, 6.299, 11.452], [3.431, 10.082, 6.445], [10.021, 4.987, 5.686], [7.791, 7.989, 5.911], [2.642, 0.963, 6.081], [6.151, 4.342, 5.077], [6.517, 0.387, 7.395], [4.381, 7.823, 11.712], [8.641, 1.835, 11.805], [3.355, 10.072, 9.684], [4.806, 2.079, 10.543], [9.66, 3.036, 7.606], [7.493, 4.706, 9.711], [9.029, 7.041, 8.358], [10.364, 6.546, 5.826], [6.956, 3.012, 5.62], [6.589, 1.735, 8.281], [8.534, 3.008, 5.224], [9.867, 3.431, 6.031], [10.39, 3.746, 12.418], [7.353, 8.722, 12.594], [7.341, 9.453, 5.358], [5.973, 7.407, 23.943], [8.366, 9.156, 21.936], [3.166, 0.406, 23.89], [3.727, 2.57, 16.488], [5.644, 2.157, 22.132], [9.782, 0.403, 22.421], [5.973, 0.407, 23.943], [3.116, 9.158, 21.933], [0.424, 7.512, 17.661], [1.408, 6.335, 18.847], [9.478, 1.725, 17.836], [2.912, 2.116, 19.752], [8.731, 2.276, 19.701], [7.117, 9.156, 23.52], [4.128, 5.09, 18.162], [5.753, 3.976, 18.775], [4.531, 7.407, 22.416], [4.437, 9.507, 18.088], [3.17, 9.265, 19.681], [9.511, 0.462, 20.284], [9.783, 9.256, 18.089], [5.644, 5.656, 22.131], [3.115, 2.158, 21.934], [0.724, 0.403, 23.946], [3.115, 5.66, 21.934], [3.922, 1.068, 15.254], [8.414, 3.908, 23.895], [8.562, 5.646, 19.544], [1.869, 5.654, 23.521], [5.973, 3.908, 23.945], [0.394, 9.155, 22.133], [2.754, 4.003, 15.612], [7.118, 5.656, 23.521], [1.868, 2.154, 23.521], [5.818, 3.434, 16.723], [7.118, 2.156, 23.521], [0.723, 3.905, 23.949], [3.164, 3.906, 23.889], [1.893, 3.759, 19.861], [4.462, 3.858, 20.355], [8.365, 2.158, 21.937], [0.692, 0.399, 17.822], [6.787, 2.014, 19.524], [3.165, 7.407, 23.892], [9.781, 7.404, 22.421], [4.532, 3.908, 22.417], [1.792, 0.421, 19.738], [3.868, 7.411, 20.189], [9.525, 3.993, 20.313], [2.934, 5.466, 19.758], [0.393, 5.654, 22.134], [4.48, 2.147, 18.393], [0.728, 6.987, 15.779], [9.87, 1.885, 14.226], [0.393, 2.155, 22.136], [7.844, 2.684, 16.66], [7.957, 3.846, 18.306], [1.823, 8.977, 18.123], [0.725, 7.404, 23.946], [1.87, 9.153, 23.52], [9.781, 3.904, 22.422], [9.454, 7.376, 20.302], [8.414, 7.407, 23.896], [8.414, 0.405, 23.894], [4.397, 0.365, 20.289], [5.813, 0.431, 18.553], [4.533, 0.408, 22.418], [8.732, 9.18, 19.785], [5.643, 9.157, 22.13], [9.071, 6.581, 17.823], [8.365, 5.659, 21.936], [0.79, 10.383, 15.946], [3.59, 8.255, 13.067], [2.121, 1.88, 17.612], [5.444, 7.388, 17.678], [6.954, 9.398, 19.145], [3.552, 5.993, 16.1], [3.206, 9.44, 16.122], [8.19, 4.055, 15.34], [5.16, 7.757, 14.781], [9.766, 5.444, 15.397], [7.854, 7.819, 16.175], [6.786, 0.914, 16.84], [2.076, 7.573, 14.319], [0.937, 3.116, 15.064], [6.455, 5.502, 15.752], [1.963, 0.631, 14.062], [6.626, 5.724, 19.409], [9.359, 10.078, 14.946], [5.774, 0.039, 14.823]]}, "structure_after_r2SCAN": {"cell_angstrom": [10.5, 10.5, 29.0], "elements": "Si Si O O Si O Si O O O O O Si O O O Si O O O O Si O O Si O O O O O Si O O O O O O Si O O Si O O O Si O O O O O O Si O Si O O O Si O Si Si O Si Si Si Si Si O Si O Si O O O O Hf O Hf O O Hf O O Hf Hf Hf O Hf Hf O Hf O O O O O O O O Hf Hf O O O Hf Hf O Hf O O O O O Hf O O Hf Hf O O O Hf O O O O O Hf O O O Hf Hf O O O O Hf Hf Hf O O O O O O Ag O Ag Ag O Ag Ag Ag O Ag Ag Ag Ag O Ag Ag", "tags": "111011001010100101001111001110011000111011100111001000000111101000000110222122221111121121111222212122212212221121122211112111211122212211212121111111111111111111", "positions_angstrom": [[9.876, 7.68, 11.233], [10.085, 4.719, 11.121], [9.376, 7.748, 9.73], [8.092, 8.083, 7.518], [0.131, 2.59, 8.834], [7.214, 8.949, 14.007], [3.524, 4.917, 7.544], [3.116, 3.634, 6.6], [1.73, 9.985, 9.918], [4.098, 6.416, 5.052], [4.349, 3.496, 11.135], [0.769, 2.7, 5.623], [0.473, 0.108, 10.694], [2.774, 8.664, 6.022], [2.64, 6.227, 7.185], [7.439, 0.783, 9.441], [5.498, 5.743, 5.684], [0.196, 3.876, 9.858], [1.29, 6.825, 5.096], [4.812, 10.078, 5.616], [4.085, 8.75, 10.214], [4.482, 4.951, 10.387], [8.511, 4.996, 10.969], [3.639, 0.869, 10.6], [6.309, 0.128, 5.81], [5.06, 5.32, 7.191], [6.071, 7.871, 11.789], [4.004, 6.252, 11.264], [3.469, 4.746, 9.137], [6.863, 2.955, 7.254], [2.055, 2.389, 6.579], [5.117, 2.043, 8.967], [10.47, 9.205, 11.437], [10.346, 6.828, 7.437], [1.585, 2.335, 8.137], [8.13, 5.674, 8.532], [0.526, 1.11, 12.05], [7.427, 1.006, 11.008], [5.964, 1.5, 11.535], [6.619, 6.899, 5.628], [9.853, 2.182, 12.625], [10.292, 1.171, 9.635], [8.652, 7.631, 12.301], [3.594, 10.123, 8.051], [2.75, 7.057, 5.791], [7.397, 3.139, 9.533], [6.01, 5.312, 10.042], [7.66, 10.022, 11.691], [6.418, 1.572, 5.051], [9.166, 7.465, 5.196], [0.208, 6.253, 11.423], [3.431, 10.082, 6.445], [10.021, 4.987, 5.686], [7.791, 7.989, 5.911], [2.642, 0.963, 6.081], [6.151, 4.342, 5.077], [6.517, 0.387, 7.395], [4.459, 7.804, 11.479], [8.542, 1.903, 11.771], [3.32, 10.07, 9.642], [4.779, 2.037, 10.544], [9.66, 3.036, 7.606], [7.486, 4.699, 9.693], [9.029, 7.041, 8.358], [10.364, 6.546, 5.826], [6.956, 3.012, 5.62], [6.589, 1.735, 8.281], [8.534, 3.008, 5.224], [9.867, 3.431, 6.031], [10.386, 3.714, 12.387], [7.367, 8.62, 12.394], [7.341, 9.453, 5.358], [6.223, 7.555, 23.08], [8.615, 9.304, 21.073], [3.415, 0.554, 23.028], [3.912, 2.959, 15.67], [5.894, 2.305, 21.269], [10.032, 0.551, 21.558], [6.222, 0.555, 23.081], [3.366, 9.306, 21.071], [0.549, 7.665, 16.96], [1.704, 6.366, 17.835], [9.774, 1.91, 17.034], [3.176, 2.307, 18.917], [8.935, 2.419, 18.858], [7.367, 9.304, 22.658], [4.365, 5.189, 17.295], [6.05, 4.009, 17.878], [4.781, 7.555, 21.554], [4.597, 9.683, 17.199], [3.39, 9.435, 18.879], [9.745, 0.593, 19.399], [9.902, 9.438, 17.226], [5.894, 5.804, 21.268], [3.365, 2.306, 21.071], [0.973, 0.551, 23.084], [3.365, 5.808, 21.072], [4.145, 1.592, 14.342], [8.663, 4.056, 23.032], [8.75, 5.745, 18.762], [2.119, 5.802, 22.659], [6.222, 4.056, 23.082], [0.644, 9.303, 21.271], [2.789, 4.317, 14.865], [7.368, 5.804, 22.659], [2.118, 2.302, 22.659], [5.985, 3.632, 15.832], [7.368, 2.304, 22.659], [0.973, 4.053, 23.087], [3.414, 4.054, 23.027], [2.123, 3.93, 19.082], [4.698, 3.995, 19.473], [8.615, 2.306, 21.074], [0.921, 0.578, 17.132], [6.991, 2.133, 18.698], [3.415, 7.555, 23.03], [10.031, 7.552, 21.559], [4.782, 4.056, 21.554], [2.058, 0.619, 18.962], [4.13, 7.557, 19.317], [9.764, 4.122, 19.456], [3.178, 5.587, 18.927], [0.643, 5.802, 21.272], [4.717, 2.29, 17.513], [0.589, 7.334, 15.011], [9.588, 1.934, 14.205], [0.642, 2.303, 21.274], [8.233, 2.76, 15.695], [8.188, 3.934, 17.445], [1.91, 9.082, 17.542], [0.975, 7.552, 23.084], [2.12, 9.301, 22.658], [10.031, 4.052, 21.56], [9.728, 7.525, 19.394], [8.664, 7.555, 23.033], [8.664, 0.553, 23.031], [4.654, 0.521, 19.42], [6.015, 0.589, 17.677], [4.782, 0.556, 21.556], [8.903, 9.329, 18.947], [5.893, 9.305, 21.268], [9.185, 6.71, 17.038], [8.615, 5.806, 21.074], [1.134, 10.552, 15.271], [3.767, 8.422, 12.806], [2.323, 2.112, 16.846], [5.644, 7.446, 17.33], [7.119, 9.525, 18.303], [3.401, 6.281, 15.637], [3.268, 9.86, 15.378], [8.278, 4.31, 14.525], [5.174, 8.044, 14.62], [9.852, 5.657, 14.491], [8.052, 7.78, 15.591], [7.058, 1.111, 16.018], [2.145, 7.795, 13.83], [0.881, 3.285, 15.012], [6.488, 5.612, 14.874], [2.385, 1.154, 13.248], [6.824, 5.79, 18.606], [9.585, 9.965, 14.545], [5.85, 0.319, 14.074]]}, "run_times": ["melt and quench of 2 cells with the learned potential PET-MAD, 64 runs (162 atoms): 2,714 to 6,648 s each on 4 vCPUs (AMD EPYC, Intel Xeon).", "r²SCAN relaxation, 126 runs (162 atoms): 126 to 1,139 s each on 16 vCPUs (AMD EPYC, Intel Xeon).", "HSE06 single point, 3 runs (162 atoms): 479 to 527 s each on 16 vCPUs (AMD EPYC)."]}